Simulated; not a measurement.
{"material": "perovskite CaTiO₃ with 6 Hf for Ti in 8 formula units, with its cations in a quasi-random order, stress-free", "wanted": "its permittivity, soft modes and gap, as a capacitor's dielectric", "series": ["perovskite ATiO₃ with 6 Hf for Ti in 8 formula units, with its cations in a quasi-random order, stress-free: A changes", "perovskite CaTiO₃ with 6 M for Ti in 8 formula units, with its cations in a quasi-random order, stress-free: M changes", "perovskite CaTiO₃ with n times 1 Hf for Ti, with its cations in a quasi-random order, stress-free: the share changes"], "method": "Plane-wave PAW DFT in VASP 6.6.1 (a patched build, r10), at 0 K and without spin, in a neutral periodic cell, Ca₈Ti₂Hf₆O₂₄. It has a cutoff of 600 eV, mostly the GW potentials, a correction for Pulay stress, and 8 k-points, moved a quarter of a step off Γ. Its cations' order is the one in that cell whose pair correlations are nearest to a random alloy's. The learned potential PET-MAD searched for distortions from 34 shaken starts, and PBEsol relaxed its lowest 2 minima and went on from the lowest. As the cell repeats, its remaining Ti atoms form endless rows of sites under 4 Å apart. Each functional relaxed the atoms and the lattice itself, and went on downhill wherever a vibration at Γ was unstable, alone or with a strain, whose stiffness was taken from the learned potential. So only distortions with this cell's period were tried. Force constants are by central differences: along all 117 directions in PBEsol, and along the soft and polar ones (19 in r²SCAN+rVV10 and 23 in the LDA) in the others, with PBEsol's between the rest. Optical permittivities and Born charges are by perturbation theory, which VASP doesn't have for meta-GGAs. So each permittivity that is labelled r²SCAN+rVV10 has that functional's structure and forces, but PBEsol's optical part and Born charges on that structure. For fields of 1 MV/cm, the atoms are relaxed at fixed strain under the field's forces on their zero-field Born charges, with the symmetry that the field leaves. Gaps are on a finer mesh through Γ. A hybrid's is for the r²SCAN+rVV10 structure, as PBEsol's gap there plus the hybrid's change from it on a coarse mesh. The dielectric-dependent hybrid is PBE0 with its share of exact exchange set to 1 over PBEsol's mean optical permittivity there.", "definitions": "Permittivities are relative and at fixed strain, for one domain with classical ions at 0 K, and have no part from moving walls, hopping defects or carriers. a, b and c are the conventional axes of the ideal perovskite structure, as this cell deforms them. Where it shears them, values along a, b and c are along the three perpendicular directions that lie nearest to them. A mean is a third of the trace. A numerical range is for every force constant being 0.1 eV/Å² stiffer or softer, and a permittivity is given as over a value where a direction that carries a dipole is too flat to resolve. The permittivity between two fields is the change in electric displacement over the change in field, each applied to the relaxed cell. An axis's soft mode is the lowest transverse vibration that gives at least a tenth of the ions' permittivity along it, or else the one that gives most. Where several give about a tenth, a slight change in the forces can change which that is. A negative frequency is an imaginary one. A polar distortion is one that allows a polarisation which the ions on their ideal sites wouldn't, and may be only a dopant's off-centring. Shifts are from the nearest ideal sites, less the anions' mean shift. Their polarisation has no part from the electrons, and includes that of the atoms that move around a dopant or vacancy, which isn't ferroelectricity. Space groups hold within 0.012 Å, and coordinations are Hoppe's effective ones. A cell's framework is the bonds of the cations on Ti's sites, up to 1.3 times each one's mean length. The cell counts as its phase while it keeps most of the ideal framework's bonds, gains few others, and keeps roughly its shape, so it may be tilted, distorted, or rebuilt around a dopant.", "known_errors": ["Against measurements, where the first method is judged by marks that were set beforehand. In these checks alone, a cell with any polar distortion counts as having a 1/ε of 0, since none of the measured crystals is ferroelectric.", "1/ε of zirconates, hafnates, scandates and like perovskites at room temperature, in r²SCAN+rVV10, PBEsol and the LDA: 22 values are off by a mean 10%, 13% and 11%, or with signs −2.5%, −8% and −2.3% (mark 20%). That passes.", "1/ε between undoped oxides or their axes, in r²SCAN+rVV10, PBEsol and the LDA: 20 changes are off by 23%, 24% and 26% of their mean size (mark 50%); the sign is right in 20, 20 and 20 of 20 (mark 80%). That passes. Scored again afterwards, with each polar cell's own permittivity: 20 changes are off by 24%, 26% and 26% of their mean size; the sign is right in 20, 19 and 20 of 20.", "1/ε with doping or alloying, in rutile, perovskites and MgO, where Al in rutile has only a sign, in r²SCAN+rVV10, PBEsol and the LDA: 7 changes are off by 132%, 122% and 136% of their mean size (mark 50%); the sign is right in 8, 5 and 7 of 10 (mark 80%). That misses. Scored again afterwards, with each polar cell's own permittivity: 7 changes are off by 62%, 72% and 63% of their mean size; the sign is right in 8, 6 and 7 of 10.", "The permittivity in a field has no check against measurements for such oxides.", "Undoped oxides' soft modes at room temperature, in r²SCAN+rVV10, PBEsol and the LDA: 11 values are off by a mean 17%, 27% and 15%, or with signs −14%, −27% and −9% (mark 15%). That misses.", "Undoped oxides' lattice constants at room temperature, in r²SCAN+rVV10, PBEsol and the LDA: 12 values are off by a mean 0.2%, 0.3% and 1.2%, or with signs −0.2%, −0.3% and −1.2% (mark 0.5%). That passes.", "Undoped oxides' optical permittivity, which for the first method is PBEsol's on its structure, in r²SCAN+rVV10, PBEsol and the LDA: 7 values are off by a mean 15%, 16% and 15%, or with signs 15%, 16% and 15% (mark 10%). That misses.", "Undoped oxides' gaps, mostly optical ones, in HSE06, the dielectric-dependent hybrid, r²SCAN+rVV10, PBEsol and the LDA: 18 values are off by a mean 8%, 6%, 29%, 42% and 40%, or with signs −2.6%, 3.0%, −29%, −42% and −40% (mark 10%); 11 changes are off by 38%, 20%, 38%, 48% and 43% of their mean size (mark 50%); the sign is right in 10, 11, 10, 9 and 10 of 11 (mark 80%). That passes.", "Undoped CaTiO₃'s permittivity in r²SCAN+rVV10 is about 290 to 590 along its axes, against a measured 170 at room temperature (quoted by Železný and others).", "A ferroelectric cell's permittivity is that of one frozen domain. So a dopant or strain that makes it more polar can lower it here, and yet raise it at room temperature, by bringing the Curie point nearer. No such permittivity has a check against measurements.", "A finer k-mesh moved a soft mode's force constant by up to 0.1 eV/Å² in rutile, anatase and SrTiO₃, which is about 3% of a permittivity of 100, and 30% of one of 1,000. Equivalent axes can differ by as much. Four cases were repeated whole on finer meshes, which moved their gaps by under 1%.", "In the first 63 repeats in Quantum ESPRESSO, with other potentials, PBEsol's 1/ε differed by a median 3%. Soft crystals differed more: KTaO₃'s permittivity was about 330 here and 2,500 there, and BaO's 109 and 75.", "A doped cell is one arrangement, and not an average over them. So the arrangement, and the cell's shape, can decide the sign of a change, and of a trend with the share.", "The learned potential slightly favours polar forms. Of the first 135 cells that were searched again from another seed, two ended lower, by 1 and 4 meV per formula unit. "], "doubts": ["Some of these results are doubtful; see the notes after them."], "static_permittivity_along_a_b_c": {"r²SCAN+rVV10": [33.9, 47.3, 24.8], "PBEsol": [37.5, 57.1, 26.6], "LDA": [33.8, 52.6, 26.3]}, "mean_static_permittivity": {"r²SCAN+rVV10": 35.3, "PBEsol": 40.4, "LDA": 37.6}, "principal_static_permittivities": {"r²SCAN+rVV10": [24.3, 33.5, 48.2], "PBEsol": [25.8, 37.0, 58.4], "LDA": [25.4, 33.4, 53.9]}, "optical_permittivity_along_a_b_c": {"PBEsol on the r²SCAN+rVV10 structure": [4.79, 4.73, 4.68], "PBEsol": [4.79, 4.73, 4.68], "LDA": [4.83, 4.77, 4.74]}, "along b (the most polarisable axis in PBEsol)": {"static_permittivity's_numerical_range": {"r²SCAN+rVV10": [44.8, 50.3], "PBEsol": [53.0, 62.4], "LDA": [49.0, 57.2]}, "permittivity_between_fields_of_±1_MV_per_cm": {"r²SCAN+rVV10": 46.7, "PBEsol": 56.3, "LDA": 51.9}, "polarisation_gained_in_each_field_uC_per_cm2": {"r²SCAN+rVV10": [4.05, 4.05], "PBEsol": [4.89, 4.9], "LDA": [4.48, 4.53]}, "energy_stored_in_each_field_J_per_cm3": {"r²SCAN+rVV10": [2.01, 2.01], "PBEsol": [2.42, 2.43], "LDA": [2.21, 2.24]}}, "soft_mode_along_a_b_c_per_cm": {"r²SCAN+rVV10": [187, 94, 249], "PBEsol": [180, 87, 192], "LDA": [185, 89, 167]}, "its_share_of_the_ions'_permittivity": {"r²SCAN+rVV10": [0.13, 0.23, 0.08], "PBEsol": [0.11, 0.29, 0.07], "LDA": [0.18, 0.28, 0.1]}, "the_cell's_lowest_and_highest_optical_vibration_per_cm": {"PBEsol": [70, 802]}, "gap_eV": {"r²SCAN+rVV10": 3.65, "PBEsol": 3.24, "LDA": 3.17, "HSE06": 4.85, "dielectric-dependent hybrid": 5.23}, "dielectric-dependent_hybrid's_share_of_exact_exchange": 0.211, "space_group": {"r²SCAN+rVV10": "P1, with a polar distortion", "PBEsol": "P1, with a polar distortion", "LDA": "P1, with a polar distortion"}, "a_b_c_A": {"r²SCAN+rVV10": [3.936, 3.926, 3.961], "PBEsol": [3.932, 3.923, 3.959], "LDA": [3.897, 3.885, 3.919]}, "angles_deg": {"r²SCAN+rVV10": [90.3, 91.8, 89.8], "PBEsol": [90.3, 91.8, 89.8], "LDA": [90.3, 92.0, 89.8]}, "volume_per_formula_unit_A3": {"r²SCAN+rVV10": 61.17, "PBEsol": 61.05, "LDA": 59.3}, "mean_polar_shift_of_Ti_along_a_b_c_A": {"r²SCAN+rVV10": [-0.002, -0.013, 0.129], "PBEsol": [0.0, -0.014, 0.134], "LDA": [-0.001, -0.013, 0.118]}, "polarisation_of_the_ions'_shifts_by_formal_charges_uC_per_cm2": {"r²SCAN+rVV10": 5.4, "PBEsol": 5.6, "LDA": 5.0}, "mean_angle_at_the_anions_that_join_octahedra_deg": {"r²SCAN+rVV10": 147.6, "PBEsol": 147.2, "LDA": 146.4}, "what_explains_them_in_r²SCAN+rVV10": {"by_element": {"Ca": {"mean_bond_A": 2.445, "shortest_bond_A": 2.294, "coordination": 6.7, "largest_shift_A": 0.34, "mean_PBEsol_born_charge_along_a_b_c_e": [2.44, 2.37, 2.47]}, "Hf": {"mean_bond_A": 2.072, "shortest_bond_A": 2.053, "coordination": 6.0, "largest_shift_A": 0.02, "mean_PBEsol_born_charge_along_a_b_c_e": [5.85, 5.77, 5.64]}, "Ti": {"mean_bond_A": 1.956, "shortest_bond_A": 1.844, "coordination": 5.4, "largest_shift_A": 0.14, "mean_PBEsol_born_charge_along_a_b_c_e": [5.81, 5.81, 5.51]}, "O": {"largest_shift_A": 0.67, "mean_PBEsol_born_charge_along_a_b_c_e": [-2.76, -2.72, -2.69]}}, "framework's_bonds": {"ideal": 48, "lost": 0, "new": 0}, "valence_edge": {"over_the_mean_potential_at_the_oxygen_cores_eV": 121.62, "elements'_shares": {"O": 0.94, "Hf": 0.05}}, "conduction_edge": {"over_the_mean_potential_at_the_oxygen_cores_eV": 125.26, "elements'_shares": {"Ti": 0.78, "O": 0.11, "Hf": 0.09}}}, "changes": {"from": "perovskite CaTiO₃, stress-free", "1000 over the mean static permittivity": {"r²SCAN+rVV10": 26.3, "PBEsol": 24.5, "LDA": 21.4, "methods_agree_on_the_sign": "yes", "note": "In PBEsol this change is only an estimate, since a direction in the cell that it's compared with is too flat to resolve. With a force constant of 0.02 eV/Å² there, 1000 over that cell's permittivity is 0.2, but it could be from 0 to 0.9."}, "the permittivity between fields of ±1 MV/cm along the most polarisable axis": {"r²SCAN+rVV10": -144.3, "PBEsol": -151.7, "LDA": -97.1, "methods_agree_on_the_sign": "yes"}, "the gap, in eV": {"r²SCAN+rVV10": 0.81, "PBEsol": 0.81, "LDA": 0.75, "HSE06": 0.88, "dielectric-dependent hybrid": 1.37, "methods_agree_on_the_sign": "yes"}}, "r²SCAN+rVV10_structure": {"cell_A": [[7.87, 0.015, -0.121], [0.015, 7.853, -0.02], [-0.121, -0.02, 7.92]], "fractional_positions": {"Ca": "0.0246 0.9965 0.9786; 0.0149 0.9962 0.4693; 0.9647 0.5105 0.0190; 0.9729 0.5095 0.5299; 0.5250 0.9943 0.9717; 0.5382 0.9908 0.4842; 0.4873 0.5040 0.0353; 0.4745 0.5063 0.5205", "Hf": "0.2502 0.2504 0.2510; 0.2500 0.2511 0.7506; 0.2504 0.7510 0.2494; 0.2500 0.7502 0.7498; 0.7500 0.2486 0.2494; 0.7499 0.2497 0.7494", "Ti": "0.7538 0.7513 0.2639; 0.7461 0.7450 0.7655", "O": "0.3044 0.1914 0.0020; 0.9984 0.1942 0.1971; 0.2836 0.9998 0.3266; 0.1945 0.3103 0.4994; 0.0002 0.3045 0.8082; 0.1778 0.9999 0.7144; 0.2955 0.8089 0.0007; 0.9912 0.7989 0.2028; 0.2176 0.5012 0.1753; 0.2039 0.6933 0.4980; 0.9923 0.7014 0.7921; 0.3228 0.5012 0.7876; 0.6938 0.2957 0.9980; 0.5023 0.3068 0.3032; 0.6888 0.9914 0.2205; 0.8048 0.2011 0.5006; 0.4988 0.1953 0.6930; 0.7807 0.9905 0.8042; 0.7058 0.7046 0.9904; 0.5094 0.7003 0.2909; 0.8107 0.5082 0.2747; 0.7948 0.7917 0.4910; 0.5069 0.7964 0.7024; 0.7186 0.5075 0.6894"}}, "notes_on_the_results": {"doubts": ["In r²SCAN+rVV10, PBEsol and the LDA the cell is polar, so its permittivity may be a frozen ferroelectric's, and far from that at room temperature."]}, "run_times": ["a search with the learned potential PET-MAD, 3 runs (20 to 40 atoms): 56 to 205 s each on 16 vCPUs (AMD EPYC, Intel Xeon).", "PBEsol relaxation in VASP, 3 runs (40 atoms): 185 to 638 s each on 32 vCPUs (AMD EPYC, Intel Xeon).", "PBEsol forces on displaced atoms in VASP, 13 runs (40 atoms): 1,586 to 2,931 s each on 32 vCPUs (AMD EPYC, Intel Xeon).", "r²SCAN+rVV10 relaxation in VASP (40 atoms): 1,094 s on 32 vCPUs (AMD EPYC).", "PBEsol permittivity and Born charges by perturbation theory in VASP, 2 runs (40 atoms): 1,380 to 1,394 s each on 32 vCPUs (AMD EPYC).", "r²SCAN+rVV10 forces on displaced atoms in VASP, 9 runs (40 atoms): 673 to 2,556 s each on 32 vCPUs (AMD EPYC, Intel Xeon).", "r²SCAN+rVV10 relaxation under constant forces in VASP, 2 runs (40 atoms): 958 to 1,242 s each on 32 vCPUs (AMD EPYC, Intel Xeon).", "r²SCAN+rVV10 levels on a fine mesh in VASP (40 atoms): 1,629 s on 32 vCPUs (Intel Xeon).", "PBEsol relaxation under constant forces in VASP, 2 runs (40 atoms): 262 to 313 s each on 32 vCPUs (AMD EPYC).", "PBEsol levels on a fine mesh in VASP, 2 runs (40 atoms): 835 to 992 s each on 32 vCPUs (AMD EPYC).", "LDA relaxation in VASP (40 atoms): 455 s on 32 vCPUs (AMD EPYC).", "LDA forces on displaced atoms in VASP, 7 runs (40 atoms): 176 to 1,310 s each on 32 vCPUs (AMD EPYC).", "LDA permittivity and Born charges by perturbation theory in VASP (40 atoms): 3,067 s on 32 vCPUs (AMD EPYC).", "LDA relaxation under constant forces in VASP, 2 runs (40 atoms): 321 to 352 s each on 32 vCPUs (AMD EPYC).", "LDA levels on a fine mesh in VASP (40 atoms): 566 s on 32 vCPUs (AMD EPYC).", "HSE06 single point in VASP, 3 runs (20 to 40 atoms): 391 to 1,475 s each on 32 vCPUs (AMD EPYC, Intel Xeon).", "dielectric-dependent hybrid single point in VASP (40 atoms): 1,631 s on 32 vCPUs (AMD EPYC).", "PBEsol relaxation in VASP, 4 runs (20 atoms): 103 to 194 s each on 16 vCPUs (AMD EPYC, Intel Xeon).", "PBEsol forces on displaced atoms in VASP, 4 runs (20 atoms): 459 to 638 s each on 16 vCPUs (AMD EPYC, Intel Xeon).", "r²SCAN+rVV10 relaxation in VASP, 2 runs (20 atoms): 630 to 703 s each on 16 vCPUs (AMD EPYC).", "PBEsol permittivity and Born charges by perturbation theory in VASP, 2 runs (20 atoms): 519 to 872 s each on 16 vCPUs (AMD EPYC).", "r²SCAN+rVV10 forces on displaced atoms in VASP, 5 runs (20 atoms): 498 to 1,066 s each on 16 vCPUs (AMD EPYC, Intel Xeon).", "LDA relaxation in VASP, 2 runs (20 atoms): 141 to 231 s each on 16 vCPUs (AMD EPYC).", "LDA forces on displaced atoms in VASP, 4 runs (20 atoms): 151 to 623 s each on 16 vCPUs (AMD EPYC).", "PBEsol levels on a fine mesh in VASP, 2 runs (20 atoms): 107 to 204 s each on 16 vCPUs (AMD EPYC, Intel Xeon)."]}